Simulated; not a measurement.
{"formula": "BaPd(PO4)2", "space_group": "C2/m", "property": "orbital make-up of the electronic states", "method": {"name": "r²SCAN, with Löwdin's projections of the states", "program": "our DFT code", "known_error": "In our tests on 61 crystals, our DFT code and VASP agreed within 0.05 eV on a centre and 1 point on a share nine times in ten, but another choice of orbitals often changes a share by 10 to 60% of itself, and typically moves a centre by 0.1 eV, or by 0.3 for an early metal's d and 0.7 for a metal's p."}, "notes": ["Our DFT code projects the states on free atoms' orbitals, made orthogonal by Löwdin's method, and our own script averages over energy, so counts and shares are approximate.", "A shell's centre is the mean energy of the middle 80% of its filled states, over all its element's atoms, and its marks are the means around their 10% and 90% points. Its count includes its share of the bonds, so a formally empty shell has one too.", "What a shell has below the lowest energy that is counted, as in the 2s bands of N, O and F, is left out, so its count can be short.", "Energies are from the valence-band top, and states are counted down to −12 eV, or −17 for Ba 5p. A shell may have gaps between its marks, so its centre is a mean and needn't be a level. Weight in a distant band can pull a mark far out, and the centre too.", "The shares of the highest filled and the lowest empty state are means over any states that are degenerate with them. Those within 0.3 eV can differ, since a flatter band nearby can outweigh that state.", "The rest of the states lies in shells that aren't named, such as most elements' outer s, or in no orbital, as between the atoms. Most metals' empty p shells aren't projected on, so their neighbours' counts and shares take in part of that weight.", "The empty d shell of Ba is projected on for the shares, and not for the counts.", "The d shell of Ba is wide enough to take in part of the neighbours' states, so its weight in the filled states can be too high.", "These states are calculated without spin–orbit coupling, which would split Ba 5p.", "The remaining notes are on the crystal's structure and ground state.", "In our tests on compounds of Rh, Ir, Pd, Pt or Au with oxygen or a halogen, the gap in r²SCAN was typically 30 to 50% narrower than HSE06's, which may itself be too wide."], "structure": {"cell": {"a": 7.972, "b": 5.216, "c": 7.779, "beta": 95.59}, "sites": [["Ba", "2a", 0, 0, 0], ["Pd", "2c", 0, 0, 0.5], ["P", "4i", 0.3747, 0, 0.6963], ["O", "4i", 0.2471, 0, 0.5371], ["O", "4i", 0.3152, 0, 0.8753], ["O", "8j", 0.0098, 0.2577, 0.3118]], "relaxed_in": "r²SCAN", "starting_structure": "a calculated one from the Open Quantum Materials Database"}, "values": {"filled_shells": {"Ba 5p": {"electrons_per_atom": 6.0, "centre_eV": -10.66, "lower_mark_eV": -10.8, "upper_mark_eV": -9.5}, "Pd 4d": {"electrons_per_atom": 7.8, "centre_eV": -4.01, "lower_mark_eV": -7.5, "upper_mark_eV": -1.0}, "P 3p": {"electrons_per_atom": 1.0, "centre_eV": -5.36, "lower_mark_eV": -7.4, "upper_mark_eV": -2.6}, "O 2p": {"electrons_per_atom": 5.0, "centre_eV": -3.28, "lower_mark_eV": -7.1, "upper_mark_eV": -0.9}}, "shares_within_0.3_eV_of_the_valence_band_top_percent": {"O 2p": 78, "Pd 4d": 19, "P 3p": 1, "the rest": 2}, "shares_within_0.3_eV_of_the_conduction_band_bottom_percent": {"Pd 4d": 45, "O 2p": 41, "P 3p": 2, "Ba 5d": 1, "the rest": 11}, "shares_of_the_highest_filled_state_percent": {"O 2p": 75, "Pd 4d": 22, "P 3p": 1, "the rest": 2}, "shares_of_the_lowest_empty_state_percent": {"Pd 4d": 46, "O 2p": 38, "P 3p": 3, "Ba 5d": 2, "the rest": 12}}, "ground_state": {"method": "r²SCAN", "program": "our DFT code", "energy_above_hull_meV_per_atom": 2, "magnetic_order": "none"}, "notes_on_the_results": {"notes": ["The highest energy at which Ba 5p holds most of the states is −10.58 eV, and the next band begins 1.25 eV above that."]}, "run_times": {"this_property": ["Our DFT code, r²SCAN single point with density of states, 2 runs (12 atoms, 144 k-points, 1,183-point k-mesh for the density of states): 17 to 21 s each on 16 vCPUs (AMD EPYC).", "Of these, the runs added for the analysis of the shells (methods run: r²SCAN) used 4.5 vCPU-minutes.", "Of these, the runs added for the analysis of the band edges (methods run: r²SCAN) used 5.6 vCPU-minutes.", "A calculation may also rest on runs that weren't added for it."]}}